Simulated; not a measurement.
{"formula": "Cs3La2ScSe6", "space_group": "C2/m", "property": "Bader charges", "method": {"name": "r²SCAN+rVV10, with Bader's analysis of the density", "program": "our DFT code", "known_error": "In our tests on over 100 crystals, our DFT code's and VASP's mean charges of an element differed by 0.01 e in the median, and by about 0.3 e at most, in perchlorates, where our DFT code's match a calculation with all the electrons."}, "notes": ["A Bader charge is not an oxidation state: in a salt it's usually smaller, and in an alloy it also counts how the atoms share the space.", "Our own script averages the atoms' charges, and gives any maximum of the density on a bond between two like atoms of a non-metal or metalloid to those atoms.", "The remaining notes are on the crystal's structure and ground state.", "The gap in r²SCAN+rVV10 is typically 20 to 30% too narrow, by our tests."], "values": {"mean_charges_e": {"Cs": 0.77, "La": 1.85, "Sc": 1.84, "Se": -1.31}, "mean_basin_volumes_Å3": {"Cs": 37.9, "La": 22.4, "Sc": 11.5, "Se": 38.4}}, "structure": {"cell": {"a": 7.469, "b": 12.929, "c": 8.66, "beta": 106.73}, "sites": [["Cs", "2a", 0, 0, 0], ["Cs", "4g", 0, 0.3279, 0], ["La", "4h", 0, 0.1663, 0.5], ["Sc", "2d", 0, 0.5, 0.5], ["Se", "4i", 0.2533, 0, 0.6897], ["Se", "8j", 0.2173, 0.3451, 0.6869]], "relaxed_in": "r²SCAN+rVV10", "starting_structure": "a calculated one from the Alexandria database"}, "ground_state": {"method": "r²SCAN+rVV10", "program": "our DFT code", "energy_above_hull_meV_per_atom": 23, "magnetic_order": "none"}, "run_times": {"this_property": ["Our DFT code, r²SCAN+rVV10 single point with Bader charges (12 atoms, 100 k-points): 22 s on 16 vCPUs (Intel Xeon)."]}}